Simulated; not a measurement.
{"formula": "LiSn2As2", "space_group": "R-3m", "property": "relaxed structure and ground state", "method": {"name": "r²SCAN+D3", "program": "dft", "in_general": "The crystal is relaxed with density functional theory in a plane-wave PAW code, using r²SCAN+D3, with spin. That is r²SCAN, a meta-GGA functional, with the D3(BJ) correction for dispersion forces. DFT starts from a learned potential's guess (PET-MAD or PET-OMat) where that lies near the starting structure, and from the starting structure too where the guess goes far. A few collinear magnetic orders are tried wherever a moment survives, and the relaxation keeps the starting symmetry unless such an order lowers it. All this is at 0 K, for perfectly ordered crystals, without zero-point energy, spin–orbit coupling or a Hubbard U. D3 adds an attraction between pairs of atoms, whose strength goes by their elements and their numbers of neighbours. It is used with Becke–Johnson damping and without its three-body term. D4 has one, but its pair terms differ too, since they depend on charges and have other fitted numbers. In the binding between layers, chains or molecules, that difference outweighed the triples in about half of 38 crystals that we compared. For some elements the pairs' strength can change abruptly with the number of neighbours, which put steps of up to 75 meV per atom in the energies of their measured crystals as we scaled the cells. Such steps turned up with Cr, Mn, Fe, Co, Ni, Ge, Mo, Tc, Ru, Pd, In, Sn, W, Re, Tl and Pb, though seldom with some of them.", "caveats": ["Grey tin, the reference for Sn, really lies about 0.02 eV per atom below white tin, the metal (Mehl et al., arXiv:2010.07168), and r²SCAN makes that 0.13. So a metal's formation energy can be about 0.1 eV too high for each Sn atom, as our fit to measured intermetallics also finds, with a wide scatter. That changes its energy above competing phases only as far as elemental Sn is one of those competing phases.", "The real crystal has Sn in place of some of this Li. This is the ideal LiSn₂As₂."]}, "notes": ["Grey tin, the reference for Sn, really lies about 0.02 eV per atom below white tin, the metal (Mehl et al., arXiv:2010.07168), and r²SCAN makes that 0.13. So a metal's formation energy can be about 0.1 eV too high for each Sn atom, as our fit to measured intermetallics also finds, with a wide scatter. That changes its energy above competing phases only as far as elemental Sn is one of those competing phases.", "The dispersion term of r²SCAN+D3 can change abruptly with an atom's number of neighbours. As we scaled measured crystals' cells, this put steps of up to 6 meV per atom in the energies of some with Sn. We didn't check this crystal or its elements' references for such a step. One could make its cell and energy wrong."], "structure": {"cell": {"a": 3.978, "c": 25.234}, "sites": [["Li", "3a", 0, 0, 0], ["Sn", "6c", 0, 0, 0.2144], ["As", "6c", 0, 0, 0.3973]], "relaxed_in": "r²SCAN+D3", "starting_structure": "a calculated one, made by putting other elements into a structure from the Materials Project or the Crystallography Open Database and relaxing it with the learned potential PET-OMat", "before_relaxation": {"space_group": "R-3m", "cell": {"a": 4.015, "c": 26.041}, "sites": [["Li", "3a", 0, 0, 0], ["Sn", "6c", 0, 0, 0.2144], ["As", "6c", 0, 0, 0.3977]]}}, "values": {"volume_Å3_per_atom": 23.05, "density_g_per_cm3": 5.68, "formation_energy_eV_per_atom": -0.311, "band_gap_eV": 0.0, "magnetic_order": "none"}, "notes_on_the_results": {"notes": ["Relaxed LiSn₂As₂: space group R-3m, 5 atoms in the primitive cell, 23.05 Å³ per atom, 5.68 g/cm³", "Neighbours: Li has 6 As at 2.81 Å [LiAs₆ octahedron]. Sn has 3 As at 2.68 Å and 3 Sn at 3.33 Å. As has 3 Sn at 2.68 Å and 3 Li at 2.81 Å. The shortest Li–Sn distance is 3.78 Å and Li–Li 3.98 Å.", "Formation energy: −0.311 eV per atom, from bcc Li (space group Im-3m), grey Sn (space group Fd-3m) and grey As (space group R-3m).", "Magnetism: no moments survive from a start with parallel spins.", "Band gap (r²SCAN+D3): none, so it is a metal. The density of states at the Fermi level, averaged over about 0.1 eV, is 0.30 per eV per atom."]}, "run_times": {"this_calculation": ["The learned potential PET-MAD, first guess at the structure, which DFT may not use (5 atoms): 10 s on 4 vCPUs (Intel Xeon).", "r²SCAN+D3 single point, 3 runs (5 atoms): from 5 s (100 k-points, spin-polarised) to 9 s (338 k-points, spin-polarised, light settings) on 4 vCPUs, summing to 21 s.", "r²SCAN+D3 relaxation (5 atoms, 392 k-points, 7 steps): 12 s on 4 vCPUs (Intel Xeon).", "r²SCAN+D3 relaxation (5 atoms, 800 k-points, 6 steps): 9 s on 16 vCPUs (Intel Xeon).", "r²SCAN+D3 single point with band energies (5 atoms, 400 k-points, bands at 276 k-points): 15 s on 4 vCPUs (AMD EPYC).", "s-dftd3, D3 dispersion energies at several volumes (5 atoms): 1 s on 4 vCPUs (Intel Xeon).", "Together these used 6.3 vCPU-minutes."]}}